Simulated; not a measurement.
{"formula": "Ba2InSnO6", "space_group": "Fm-3m", "property": "plasma frequency and Fermi velocity", "method": {"name": "r²SCAN", "program": "The DFT code and BoltzTraP2 26.3.1", "known_error": "In our tests on 28 metals, its plasma frequencies missed the measured ones by 13% in the median and were mostly too high, most of all in the magnets Fe and FeSn, at 1.7 and 2.6 times the measured."}, "notes": ["BoltzTraP2 interpolated the bands from 816 irreducible k-points. The sums over the Fermi surface are at 300 K, without spin–orbit coupling. The plasma frequency is Drude's, unscreened. All electrons are taken to have one mean free path λ, which isn't calculated. Correlations that make electrons heavier are left out.", "These are the figures of the magnetic order that is given, and can change much with that order.", "The remaining notes are on the crystal's structure and ground state.", "r²SCAN can give a metal moments that are too large, or that the real one lacks, and can choose the wrong order."], "caution": "The crystal's structure or ground state is in some doubt; see the notes after the results.", "structure": {"cell": {"a": 8.389}, "sites": [["Ba", "8c", 0.25, 0.25, 0.25], ["In", "4a", 0, 0, 0], ["Sn", "4b", 0.5, 0.5, 0.5], ["O", "24e", 0.2554, 0, 0]], "relaxed_in": "r²SCAN", "starting_structure": "a calculated one from the Alexandria database"}, "values": {"plasma_frequency_eV": 1.79, "rms_fermi_velocity_1e5_m_per_s": 1.72, "resistivity_times_mean_free_path_1e-16_ohm_m2": 27.9, "spin_polarisation_of_current_percent": -100}, "ground_state": {"method": "r²SCAN", "program": "dft", "energy_above_hull_meV_per_atom": 64, "magnetic_order": "ferromagnetic"}, "notes_on_the_results": {"notes": ["The mean plasma frequency is 0.02 eV for the majority spin and 1.79 eV for the minority spin, which add in squares. In these sums the two spins have 0.00 and 0.61 states per eV and atom. With one relaxation time, the current's spin polarisation is 100%, in favour of the minority spin.", "The remaining notes are on the crystal's structure and ground state.", "The crystal's carriers and moments are those of holes in its anions' p bands. A functional without exact exchange spreads such holes too far, and so can a hybrid on the same symmetric structure. A real crystal would probably trap them, on single anions or in bonds between two, and not be a magnetic metal."]}, "run_times": {"this_property": ["r²SCAN single point with band energies (10 atoms, 9×9×9 k-mesh, bands at 29 k-points, spin-polarised): 25 s on 4 vCPUs (AMD EPYC).", "r²SCAN single point with band energies, 8 runs (10 atoms, 9×9×9 k-mesh, spin-polarised): from 11 s (bands at 56 k-points) to 29 s (bands at 816 k-points) on 16 vCPUs, summing to 2.4 min.", "BoltzTraP2, band interpolation and Boltzmann transport, 5 runs (10 atoms, 13 bands): from 4 s (29 irreducible k-points) to 18 s (816 irreducible k-points) on 4 vCPUs (AMD EPYC), summing to 41 s.", "Together these used 43 vCPU-minutes."]}}